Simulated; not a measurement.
{"formula": "Pu(OH)2Br", "space_group": "P2_1/m", "property": "relaxed structure and formation energy", "method": {"name": "r²SCAN+U (U = 1 eV on Pu)", "program": "dft", "known_error": "On 18 oxides and halides of Np and Pu in our tests, each left out of the fit of its elements' energies, it missed measured formation enthalpies by 0.04 eV per atom on average, but, partly against estimated enthalpies, it put some halides 0.05 to 0.27 too low."}, "notes": ["A learned potential took the relaxation's first steps, and DFT finished it. No distortion of lower symmetry was looked for, except any that an order of spins or orbitals brings, so the crystal may be unstable against one.", "The values with spin–orbit coupling rest on a further run, with no atom moved and the spins started along c. All the others leave it out.", "The hull is built from a list of measured and predicted phases of these elements, in the same method. Most of those were relaxed by a learned potential and then loosely by DFT, which in a few left the potential's cell as it was.", "The energies of the metals with a U, and of O₂, F₂ and Cl₂, each have a shift that is fitted to measured formation enthalpies.", "The density takes Pu's mass number as 244.", "The formation energy leaves out zero-point energy, which matters with so much hydrogen.", "A label such as O1 counts that element's sites, in the structure's order.", "Our list of phases has no other structure of this formula, so none was compared.", "The moments on plutonium are the spins alone, without the orbital moment, which opposes the spin and is usually as large or larger. The real moments on plutonium, and their order, may be quite different, or they may vanish. With five 5f electrons plutonium's real moment is about 1 μB at most, and with six it is zero, so a larger spin here doesn't mean a larger real moment.", "Plutonium has no stable isotope, so this crystal is radioactive.", "Its gap is called direct or indirect in the zone of the magnetic cell, which is twice as large as the crystal's primitive cell and folds its bands.", "The formation energy isn't corrected for spin–orbit coupling.", "In our tests on NpO₂ and PuO₂, the gap in r²SCAN+U was 0.9 to 1.4 eV too narrow (against the measured gaps in McCleskey et al., J. Appl. Phys. 113, 013515, 2013).", "With spin–orbit coupling a gap in r²SCAN+U is usually too narrow, so it needn't be nearer the real one than the gap without.", "r²SCAN+U can choose the wrong magnetic order, or give one to a crystal that really has none."], "caution": "Some of these results are doubtful; see the notes after them.", "values": {"formation_energy_eV_per_atom": -2.094, "energy_above_hull_meV_per_atom": 0, "band_gap_eV": 1.74, "gap_is_direct": true, "least_direct_gap_eV": 1.74, "density_g_per_cm3": 7.32, "volume_Å3_per_atom": 13.53, "magnetic_order": "antiferromagnetic", "kind_of_order_is_decided_in_this_method": true, "net_moment_μB_per_formula_unit": 0.0, "band_gap_with_spin_orbit_eV": 1.49, "dimensions_of_bonding": 3, "is_polar": false, "nearest_neighbours_Å": {"O–H": 0.97, "Pu–O": 2.41, "H–Br": 2.64}, "neighbours": {"Pu": "6 O at 2.41 to 2.52 Å and 3 Br (2 at 3.18 and 1 at 3.26 Å)", "O1": "1 H at 0.97 Å and 3 Pu (1 at 2.41 and 2 at 2.52 Å)", "O2": "1 H at 0.97 Å and 3 Pu (2 at 2.48 and 1 at 2.49 Å)", "H1": "1 O at 0.97 Å, facing 2 Br at 2.64 Å (O–H···Br 123°)", "H2": "1 O at 0.97 Å, facing 1 Br at 2.90 Å (O–H···Br 168°)", "Br": "2 H at 2.64 Å (bonded to other atoms) and 3 Pu (2 at 3.18 and 1 at 3.26 Å)"}, "shortest_distances_of_other_pairs_Å": {"Pu–Pu": 3.95}, "lowest_mixture_of_other_formulas": [{"formula": "PuBr3·6H2O", "space_group": "P2/c", "share_of_atoms": 0.524, "formation_energy_eV_per_atom": -1.294}, {"formula": "PuOBr", "space_group": "P4/nmm", "share_of_atoms": 0.286, "formation_energy_eV_per_atom": -2.987, "structure_is_from": "the Materials Project"}, {"formula": "PuO2", "space_group": "Fm-3m", "share_of_atoms": 0.143, "formation_energy_eV_per_atom": -3.613, "structure_is_from": "the Materials Project"}, {"formula": "H2", "share_of_atoms": 0.048}], "energy_above_that_mixture_meV_per_atom": -46}, "structure": {"cell": {"a": 6.277, "b": 3.952, "c": 7.114, "beta": 113.06}, "sites": [["Pu", "2e", 0.1875, 0.25, 0.3727], ["O", "2e", 0.0722, 0.25, 0.6578], ["O", "2e", 0.6053, 0.25, 0.4302], ["H", "2e", 0.1961, 0.25, 0.7923], ["H", "2e", 0.6121, 0.25, 0.2968], ["Br", "2e", 0.733, 0.25, 0.9432]], "relaxed_in": "r²SCAN+U (U = 1 eV on Pu)", "before_relaxation": {"source": "a calculated one, made by putting other elements into a structure from the Materials Project or the Crystallography Open Database and relaxing it with the learned potential PET-OMat", "space_group": "P2_1/m", "cell": {"a": 6.343, "b": 3.964, "c": 7.031, "beta": 113.73}, "sites": [["Pu", "2e", 0.1895, 0.25, 0.3791], ["O", "2e", 0.0671, 0.25, 0.6621], ["O", "2e", 0.6009, 0.25, 0.4252], ["H", "2e", 0.1894, 0.25, 0.8028], ["H", "2e", 0.5981, 0.25, 0.2849], ["Br", "2e", 0.743, 0.25, 0.9412]]}}, "notes_on_the_results": {"notes": ["Through its 6 O and 3 Br, Pu shares faces with 2 Pu, and edges with 6 Pu.", "The formation energy is relative to Pu's fitted energy, O₂'s fitted energy, H₂ molecules and solid Br₂.", "Occupations of the f shells' natural orbitals, out of 1 for each spin, with U = 1 eV on Pu: Pu, majority 0.99 × 5, 0.05, 0.04 and minority 0.04, 0.03, 0.02 × 3, 0.01 × 2. These 5f orbitals are found without spin–orbit coupling, which would mix them, so the real states are combinations of them.", "The electrons with a U may settle in several states, and this is the lowest that a search found in this cell."]}, "run_times": {"relaxation_and_ground_state": ["r²SCAN+U single point, 18 runs (spin-polarised): from 52 s (24 atoms, 18 k-points, light settings) to 4.8 min (24 atoms, 30 k-points, light settings) on 4 vCPUs (Intel Xeon), summing to 37 min.", "r²SCAN+U single point, 5 runs (24 atoms, spin-polarised): from 41 s (30 k-points, light settings) to 4.0 min (120 k-points) on 16 vCPUs (Intel Xeon), summing to 7.1 min.", "r²SCAN+U search for the lowest filling of the orbitals, 2 runs (spin-polarised, light settings): 2.2 min (24 atoms, 8 k-points) and 4.3 min (12 atoms, 16 k-points) on 4 vCPUs (Intel Xeon).", "r²SCAN+U relaxation, 5 runs (spin-polarised): from 1.9 min (12 atoms, 240 k-points, 2 steps) to 6.4 min (24 atoms, 120 k-points, 4 steps) on 16 vCPUs, summing to 20 min.", "r²SCAN+U relaxation (24 atoms, 120 k-points, spin-polarised, 4 steps): 7.7 min on 32 vCPUs (Intel Xeon).", "r²SCAN+U single point with band energies, 3 runs (24 atoms, spin-polarised): from 38 s (24 k-points, bands at 13 k-points) to 1.8 min (120 k-points, bands at 89 k-points) on 16 vCPUs (Intel Xeon), summing to 4.0 min.", "r²SCAN+U+SOC single point with band energies, 2 runs (24 atoms, 24 k-points): 5.8 min (bands at 13 k-points) and 17 min (with a search for the band edges over many further k-points) on 16 vCPUs (Intel Xeon).", "Together these used 21 vCPU-hours."]}}